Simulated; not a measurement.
{"formula": "Cu3TaTe4", "space_group": "P-43m", "property": "electric field gradients and quadrupole couplings", "method": {"name": "r²SCAN+rVV10", "program": "dft", "known_error": "In our tests on 74 crystals, 83 quadrupole couplings of various elements lay typically 10% from the measured ones, and within 25% four times in five, though small ones can be far off."}, "notes": ["The gradients are for atoms at rest. Vzz is the tensor's principal value of largest size. A coupling is the size of eQVzz/h, for the isotope's tabulated quadrupole moment Q (Stone, IAEA, INDC(NDS)-0833, 2021).", "Spin–orbit coupling is left out, which can move the gradients at and beside Ta and Te. In our tests it moved some heavy elements' by next to nothing, and Bi's in Bi₂Se₃ by over half.", "The remaining notes are on the crystal's structure and ground state.", "r²SCAN+rVV10 puts Cu's and Ag's filled d levels too high, so such a compound's gap is typically 0.6 to 1.1 eV too narrow, and can close."], "values": {"sites": {"Cu": {"Vzz_1e21_V_per_m2": -1.9, "asymmetry": 0.0, "Vzz_axis": "along ⟨100⟩", "isotope": "63Cu", "quadrupole_coupling_size_MHz": 10.1, "highest_NQR_line_MHz": 5.07}, "Ta": {"Vzz_1e21_V_per_m2": 0.0}, "Te": {"Vzz_1e21_V_per_m2": -11.9, "asymmetry": 0.0}}}, "structure": {"cell": {"a": 5.902}, "sites": [["Cu", "3c", 0, 0.5, 0.5], ["Ta", "1b", 0.5, 0.5, 0.5], ["Te", "4e", 0.2408, 0.2408, 0.2408]], "relaxed_in": "r²SCAN+rVV10", "starting_structure": "a calculated one from the Materials Project"}, "ground_state": {"method": "r²SCAN+rVV10", "program": "dft", "energy_above_hull_meV_per_atom": 0, "magnetic_order": "none"}, "notes_on_the_results": {"notes": ["By Löwdin's projections, Cu's d orbitals hold 9.77 electrons, and dxy + dx²−y² − (dxz + dyz)/2 − dz² is +0.02, with z along the axis of Vzz. These counts move charge from anions to cations, so they compare only between sites with like neighbours, and to about 0.03 electron. A positive imbalance makes Vzz more positive, but uneven p orbitals, which aren't counted, often outweigh it."]}, "run_times": {"this_property": ["r²SCAN+rVV10 single point with electric field gradients (8 atoms, 256 k-points): 12 s on 4 vCPUs (AMD EPYC).", "r²SCAN+rVV10 single point (8 atoms, 256 k-points): 12 s on 4 vCPUs (AMD EPYC).", "Together these used 96 vCPU-seconds."]}}